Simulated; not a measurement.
{"formula": "GaSbO4", "space_group": "I4_1md", "property": "electronic permittivity and Born charges", "method": {"name": "HSE06 perturbation theory, with the ions held, on the structure from r²SCAN", "program": "dft", "known_error": "In our tests of HSE06 on 19 crystals without moments, the electronic permittivity was typically 2% from the measured one, and at worst 35% too low."}, "notes": ["The indices and the reflectance, at normal incidence, hold well below the gap and above the vibrations, and the polarisability is by Clausius and Mossotti's relation. A single permittivity is a mean over directions, and the single index and the reflectance follow from the mean electronic permittivity. The principal indices are listed lowest first, and the birefringence is their spread.", "Tensors have x along a and y in the plane of a and b, and a Born tensor is that of the atom at its site's listed position, with a row for each direction of the field. An element's sites are numbered in the structure's order.", "The structure's stability wasn't tested in HSE06.", "The values leave out spin–orbit coupling.", "The remaining notes are on the crystal's structure and ground state.", "The gap in r²SCAN is typically 20 to 30% too narrow, by our tests."], "caution": "Some of these results are doubtful; see the notes after them.", "structure": {"cell": {"a": 6.509, "c": 6.091}, "sites": [["Ga", "4a", 0, 0, 0], ["Sb", "4a", 0, 0, 0.4858], ["O", "8b", 0, 0.1917, 0.7418], ["O", "8b", 0, 0.1976, 0.2445]], "relaxed_in": "r²SCAN", "starting_structure": "a calculated one from the Open Quantum Materials Database"}, "values": {"electronic_permittivity": 3.9, "refractive_index": 1.98, "principal_refractive_indices": [1.948, 1.948, 2.027], "birefringence": 0.079, "reflectance_below_the_gap": 0.107, "electronic_polarisability_Å3_per_formula_unit": 7.57, "electronic_permittivity_tensor": [[3.8, 0, 0], [0, 3.8, 0], [0, 0, 4.11]], "born_charges_e": [{"site": "Ga", "mean": 3.49, "tensor": [[3.77, 0, 0], [0, 2.8, 0], [0, 0, 3.9]]}, {"site": "Sb", "mean": 4.93, "tensor": [[5.46, 0, 0], [0, 4.52, 0], [0, 0, 4.82]]}, {"site": "O1", "mean": -2.21, "tensor": [[-1.34, 0, 0], [0, -3.02, -0.14], [0, -0.12, -2.27]]}, {"site": "O2", "mean": -2.0, "tensor": [[-1.37, 0, 0], [0, -2.54, 0.06], [0, 0.03, -2.09]]}]}, "ground_state": {"method": "r²SCAN", "program": "dft", "energy_above_hull_meV_per_atom": 0, "magnetic_order": "none"}, "notes_on_the_results": {"notes": ["Those differ slightly, which adds to the error of any difference between the runs, and can by itself fail a check.", "The field's k-mesh was a little too coarse. So HSE06's response is corrected by two thirds of the change that r²SCAN shows from that mesh to a converged one, since HSE06's electronic permittivity changed by about that share in our tests. Uncorrected, the mean electronic permittivity is 3.86."]}, "run_times": {"this_property": ["HSE06 single point (12 atoms, 32 k-points): 11 s on 16 vCPUs (AMD EPYC).", "HSE06 DFPT permittivity and Born charges with their ground state (12 atoms, 32 k-points): 3.5 min on 16 vCPUs (Intel Xeon).", "r²SCAN DFPT permittivity and Born charges with their ground state (12 atoms, 32 k-points): 46 s on 4 vCPUs (AMD EPYC).", "r²SCAN DFPT permittivity and Born charges with their ground state (12 atoms, 5×5×5 k-mesh, further k-points of its own for the field's response): 20 s on 16 vCPUs (AMD EPYC).", "Together these used 68 vCPU-minutes."]}}